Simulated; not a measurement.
{"formula": "BaMg2(BO3)2", "space_group": "P-1", "property": "surface energy and band edges", "of": {"face": "(1 0 -1)", "termination": "MgO, with O at 0.25 Å beneath it as cut"}, "method": {"name": "r²SCAN on a slab", "program": "dft"}, "notes": ["The cut breaks 8.4 Ba–O (2.90 to 3.19 Å) and 4.2 Mg–O (1.93 Å) bonds per nm², for the two new faces together.", "The slab is bare and stoichiometric. A learned potential (PET-OMat) chose its cut and starting positions, from which r²SCAN relaxed it, with its middle held.", "The remaining notes are on the crystal's structure and ground state.", "The gap in r²SCAN is typically 20 to 30% too narrow, by our tests."], "caution": "Some of these results are doubtful; see the notes after them.", "values": {"surface_energy_J_per_m2": null, "ionisation_energy_eV": null, "electron_affinity_eV": null}, "structure": {"cell": {"a": 4.975, "b": 5.183, "c": 6.91, "alpha": 86.47, "beta": 73.28, "gamma": 62.34}, "sites": [["Ba", "1a", 0, 0, 0], ["Mg", "2i", 0.4243, 0.3219, 0.6433], ["B", "2i", 0.2685, 0.3068, 0.2723], ["O", "2i", 0.0225, 0.535, 0.2233], ["O", "2i", 0.3368, 0.022, 0.2404], ["O", "2i", 0.478, 0.3542, 0.3465]], "relaxed_in": "r²SCAN", "starting_structure": "a calculated one from the Alexandria database", "slab": {"atoms": 66, "thickness_A": 18.9, "surface_cell": {"a": 5.18, "b": 9.53, "gamma": 104.9}}}, "ground_state": {"method": "r²SCAN", "program": "dft", "energy_above_hull_meV_per_atom": 71, "magnetic_order": "none"}, "notes_on_the_results": {"notes": ["More than 3.5 Å below the face, neighbouring atoms move 0.6 Å against each other as the slab relaxes, so it may no longer be a piece of this crystal. So its figures are unreliable, and none is given as a value."], "on_the_method": {"known_error": "None applies, since it gives no value."}}, "run_times": {"this_property": ["The learned potential PET-OMat, first guess at the structure, which DFT may not use (11 atoms): 10 s on 4 vCPUs (AMD EPYC).", "The learned potential PET-OMat, screening and relaxations of candidate slabs, 3 runs (at most 128 atoms): from 2.0 min (1 face) to 10 min (13 faces) on 16 vCPUs (AMD EPYC), summing to 15 min.", "r²SCAN relaxation in a fixed cell, 8 runs (cell with vacuum): from 15 s (22 atoms, 16 k-points, 8 steps) to 53 s (66 atoms, 8 k-points, 12 steps) on 16 vCPUs (AMD EPYC), summing to 3.8 min.", "r²SCAN single point, 9 runs: from 7 s (22 atoms, 48 k-points) to 31 s (66 atoms, 12 k-points, cell with vacuum) on 16 vCPUs (AMD EPYC), summing to 2.5 min.", "r²SCAN single point, 6 runs: from 10 s (11 atoms, 96 k-points) to 22 s (33 atoms, 6 k-points, cell with vacuum) on 4 vCPUs (AMD EPYC), summing to 86 s.", "r²SCAN single point with band energies, 4 runs (cell with vacuum): from 17 s (33 atoms, 20 k-points, bands at 38 k-points) to 51 s (66 atoms, 12 k-points, bands at 29 k-points) on 16 vCPUs (AMD EPYC), summing to 2.6 min.", "r²SCAN single point with band energies, 2 runs (11 atoms, bands at 1 k-point): 9 s (48 k-points) and 9 s (60 k-points) on 4 vCPUs (AMD EPYC).", "HSE06 single point with band energies (11 atoms, 48 k-points, bands at 1 k-point): 9 s on 16 vCPUs (AMD EPYC).", "HSE06 single point, 3 runs (cell with vacuum): from 15 s (22 atoms, 9 k-points) to 49 s (44 atoms, 6 k-points) on 16 vCPUs (AMD EPYC), summing to 95 s.", "Together these used 7.0 vCPU-hours.", "These runs were for 4 cuts of its faces together."]}}